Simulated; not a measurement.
{"series": "OH* → H* + O* on Mo(110)", "what_changes": "the layer that covers the face", "about": "These values are gathered from the members' own records, and the series may have further members that aren't given here. A pair of members is compared in the methods that have both. The methods disagree on it if two put it in opposite orders, each by more than any stated margin, and it's otherwise too close to tell if one is within that margin. Signs are counted likewise. A percentage is null where the mean size is within the margin. Agreement between methods doesn't show that they're right.", "quantities": [{"quantity": "the top above the reactants, in eV", "methods_and_checks": ["Plane-wave PAW DFT. rev-vdW-DF2 made the structures and vibrations, from starts that learned potentials proposed, and r²SCAN+rVV10, optB88-vdW and RPBE are single points on those structures. optB88-vdW is close kin to rev-vdW-DF2, so their agreement shows little. RPBE has no dispersion, so it binds large fragments too weakly, to the slab and to each other. A star marks what is adsorbed. Energies are electronic, with no zero-point energy unless they say so. PET-MAD ran with D3 dispersion. A covered cell keeps its whole layer, and no barrier to getting through that is counted. Against 15 barriers of small molecules on Ru, Rh, Ir and NiAl, derived from measurements (three are those of functionals that match molecular beams, one of them RPBE), the mean absolute error was 0.41 eV (46% of the mean size) in rev-vdW-DF2, 0.50 (55%) in r²SCAN+rVV10, 0.35 (39%) in optB88-vdW and 0.16 (18%) in RPBE. On average rev-vdW-DF2 put the 7 from the gas 0.56 eV (77%) too low, the 5 splittings on the surface 0.29 eV (31%) too low and the 3 recombinations 0.28 eV (22%) too high. In rev-vdW-DF2, 29 differences between them of over 0.2 eV (0.87 on average) were 58% off, and 86% had the right sign. So rev-vdW-DF2 missed our pass mark (0.2 eV and 25%, with differences under 50% off and 85% right in sign). RPBE met it. Trends between faces are barely tested. No measured case had a halogen, a precursor or a large ligand, or was on Mo or a silicide. That check is of clean faces. Among spectators only two values were checked, water's binding among O on Ru and CO's barrier to burning among O on Rh (with 0.44 of a layer, against the measured 0.5), and the mean absolute error was 0.18 eV (20% of the mean size) in rev-vdW-DF2, 0.33 (37%) in r²SCAN+rVV10, 0.18 (21%) in optB88-vdW and 0.27 (30%) in RPBE. These are too few for a pass."], "members": [{"member": "none", "rev-vdW-DF2": 0.65, "r²SCAN+rVV10": 0.69, "optB88-vdW": 0.7, "RPBE": 0.64}, {"member": "O*, 9 in the cell, or 8.0 a nm²", "note": "Its own record lists doubts. ", "rev-vdW-DF2": 1.12, "r²SCAN+rVV10": 1.22, "optB88-vdW": 1.2, "RPBE": 1.18}, {"member": "O*, 12 in the cell, or 10.7 a nm²", "note": "Its own record lists doubts. ", "rev-vdW-DF2": 1.2, "r²SCAN+rVV10": 1.29, "optB88-vdW": 1.28, "RPBE": 1.15}], "agreement": {"margin": 0.05, "all methods but RPBE": {"on_each_member's_sign": {"agree": 3, "disagree": 0}, "on_each_pair's_order": {"agree": 3, "disagree": 0}}, "all methods": {"on_each_member's_sign": {"agree": 3, "disagree": 0}, "on_each_pair's_order": {"agree": 2, "disagree": 0, "too_close_to_tell": 1}}, "r²SCAN+rVV10 against rev-vdW-DF2": {"on_each_member's_sign": {"agree": 3, "disagree": 0}, "on_each_pair's_order": {"agree": 3, "disagree": 0}, "mean_difference": 0.0767, "mean_absolute_difference_as_percent_of_the_mean_size": 7.7, "mean_absolute_difference_in_changes_between_members_as_percent_of_their_mean_size": 10.9}, "optB88-vdW against rev-vdW-DF2": {"on_each_member's_sign": {"agree": 3, "disagree": 0}, "on_each_pair's_order": {"agree": 3, "disagree": 0}, "mean_difference": 0.07, "mean_absolute_difference_as_percent_of_the_mean_size": 7.1, "mean_absolute_difference_in_changes_between_members_as_percent_of_their_mean_size": 5.5}, "RPBE against rev-vdW-DF2": {"on_each_member's_sign": {"agree": 3, "disagree": 0}, "on_each_pair's_order": {"agree": 2, "disagree": 0, "too_close_to_tell": 1}, "mean_difference": 0.0, "mean_absolute_difference_as_percent_of_the_mean_size": 4.0, "mean_absolute_difference_in_changes_between_members_as_percent_of_their_mean_size": 20.0}}}]}